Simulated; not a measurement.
{"subject": "Diffusion of one In adatom on bare InP(110)", "series": ["Adatoms on bare InP(110), in which the adatom changes", "In adatoms on bare faces of compounds and semiconductors, in which the substrate changes"], "substrate": "The cell has In₃₀P₃₀ and one adatom, in 12.49 × 11.77 Å at 90°, and is 24.3 Å high. The slab was cut from the bulk crystal, with 5 atomic layers and a bare, relaxed back. The lowest 2 are held. Its lattice constants are r²SCAN+rVV10's. The clean slab was relaxed in each semilocal method, also from one random shake, which found nothing lower by over 0.02 eV.", "method": {"r²SCAN+rVV10": "Plane-wave PAW in the DFT code, with a cutoff of 450 eV (the middle of a smooth one), 2 × 2 k-points shifted off Γ, Gaussian smearing of 0.01 eV extrapolated to zero, and a dipole correction. Spin is collinear, with a free moment. Each site and saddle is converged to 0.03 eV/Å on DFT's own forces, and each saddle's DFT curvature along its path is negative or nearly zero, unless a doubt says otherwise. Forces had an SCF tolerance of 1e-6 eV an atom, which is looser than the default. Each energy had the default, and the program's search for lower electronic states.", "rev-vdW-DF2": "Converged in the same way in the same cell, with a cutoff of 420 eV. Its points began at r²SCAN+rVV10's, and it had no search of its own for other sites or paths.", "PBEsol": "Converged in the same way in the same cell, with a cutoff of 420 eV. Its points began at r²SCAN+rVV10's, and it had no search of its own for other sites or paths.", "HSE06+D3(BJ)": "Single points on r²SCAN+rVV10's structures, at 420 eV, with the search for lower electronic states. D3 has its published weights, under which its coefficients can jump along a path, so the barriers are HSE06's without it. Only each route's highest saddle was repeated.", "search": "The learned potential PET-MAD-S v1.6.0, corrected to this case's 84 r²SCAN+rVV10 points, proposed the structures. From 17 unlike places it found 3 sites and traced 6 paths between sites. Exchange with the surface's atoms isn't covered. Every energy here is DFT's, but which sites a saddle joins, and the stability of each point in other directions, rest on that corrected potential. Further rounds let routes stop at minima beneath the surface that lie above the lowest site, but DFT converged no lower route, so the sites and routes are the earlier rounds'.", "left_out": "The energies have no zero-point or thermal part, and no spin–orbit coupling. The cell is neutral, and the surface has no defects but those named."}, "known_errors": ["Against 87 measured barriers on flat faces, mostly of metals, r²SCAN+rVV10's median error is 26% (0.08 eV), more often too high than too low, which misses our mark of 20%. Between cases that share an adatom or a substrate and differ by over 0.1 eV, it has the right order in 169 of 186 pairs, with a mean error of 47% of the mean difference. The measurements have errors too, and those of different laboratories sometimes differ severalfold. Only 9 of them aren't on metals (Ge(001), Si(001), TiO2(110), graphene), and there the median error is 31% (0.09 eV), or 26% in PBEsol.", "Against 26 measured adsorption energies of metal atoms, nearly all on metals, r²SCAN+rVV10's median error is 26% (0.53 eV; always guessing the measured median gives 15%), and it binds too strongly in 21. That misses our mark of 10%.", "A harder search from other starts, begun on another potential, was made for 19 random cases of this sort (4 slower ones, on the less symmetric faces above all, had not ended, and may do worse). It changed 1 of 18 barriers by over 0.03 eV (+0.12 eV), and 3 more had a value in only one of the searches. Rearranged structures are only met by chance, and it met one over 0.1 eV below the usual search's lowest in 4 of those cases. In one its lowest site was 0.1 eV (3%) lower.", "Thicker or wider slabs of this sort weren't tried with an adatom."], "meanings": "An adsorption energy is from the clean slab and the free atom, and is negative where the atom binds. A barrier for hopping is the highest saddle on the lowest route that was found from the adatom's lowest site to a copy of it, less that site's energy. A structure counts as rearranged, and not as a site, if an atom of the slab has left its place, or if the adatom lies over 2 Å below where it would touch the slab from above (by covalent radii).", "energies_eV": {"barrier for hopping, in the easiest direction": {"r²SCAN+rVV10": 0.189, "rev-vdW-DF2": 0.168, "PBEsol": 0.248, "HSE06": 0.179}, "barrier for hopping, in any other direction": {"r²SCAN+rVV10": 0.537, "rev-vdW-DF2": 0.498, "PBEsol": 0.566, "HSE06": 0.448}, "adsorption energy": {"r²SCAN+rVV10": -2.117, "rev-vdW-DF2": -1.979, "PBEsol": -2.129, "HSE06+D3(BJ)": -2.115}}, "agreement_between_methods": ["The barrier for hopping spans 0.080 eV among these 4 methods, or 41% of their mean size.", "The adsorption energy spans 0.150 eV among these 4 methods, or 7% of their mean size.", "They agree on the sign of each energy that more than one of them gives."], "rates_per_second": {"about": "At 25, 100, 250 and 400 °C, for crossing one copy of that saddle from the site that its barrier counts from, by transition-state theory with no tunnelling or recrossing. Every method takes r²SCAN+rVV10's prefactors, which treat the adatom alone, on a held slab, as a quantum harmonic oscillator. The prefactors haven't been checked against measurements, and an error of 0.1 eV in a barrier changes a rate 49-fold at 25 °C and 5.6-fold at 400 °C.", "hopping, in the easiest direction": {"prefactor": "1.3e12, 1.3e12, 1.3e12, 1.3e12 (from vibrations of 1.4, 1.8 and 2.4 THz at the site, and 1.9 and 2.3 THz across the saddle)", "note": "The barrier is under 3 kT from 400 °C in rev-vdW-DF2. The motion is then no longer by separate hops, and the rate is only a scale.", "r²SCAN+rVV10": "8.4e8, 3.7e9, 2.0e10, 5.1e10", "rev-vdW-DF2": "1.9e9, 7.1e9, 3.2e10, 7.3e10", "PBEsol": "8.5e7, 5.9e8, 5.4e9, 1.8e10", "HSE06": "1.2e9, 5.0e9, 2.5e10, 6.0e10", "fastest_over_slowest": "23, 12, 5.9, 4"}, "hopping, in any other direction": {"prefactor": "1.5e12, 1.5e12, 1.5e12, 1.5e12 (from vibrations of 1.4, 1.8 and 2.4 THz at the site, and 1.3 and 2.9 THz across the saddle)", "r²SCAN+rVV10": "1.3e3, 8.5e4, 1.0e7, 1.5e8", "rev-vdW-DF2": "5.8e3, 2.9e5, 2.4e7, 2.9e8", "PBEsol": "4.1e2, 3.5e4, 5.4e6, 8.8e7", "HSE06": "4.1e4, 1.4e6, 7.4e7, 6.8e8", "fastest_over_slowest": "99, 39, 14, 7.6"}}, "routes_in_r²SCAN+rVV10": {"barrier for hopping, in the easiest direction": "The route runs along the [1-10] chains. On the corrected potential the route has 2 moves, of 2.3 and 2.3 Å, and advances by (4.2, 0.0) Å.", "barrier for hopping, in any other direction": "The route runs across the [1-10] chains. On the corrected potential the route has 2 moves, of 4.6 and 1.5 Å, and advances by (0.0, 5.9) Å."}, "sites_and_saddles_in_r²SCAN+rVV10": {"lowest site": {"nearest_neighbours_A": "1 P at 2.98, 1 P at 2.99, 1 In at 3.07, 1 In at 3.68", "height_over_the_clean_slab's_outermost_atom_A": 1.36, "most_displaced_atom_of_the_slab": "In, by 0.54 Å", "adatom's_Bader_charge_e": 0.42, "adatom's_Hirshfeld_moment_muB": 0.37, "cell's_moment_muB": 1.0, "highest_filled_and_lowest_empty_level_at_the_sampled_k_points_from_the_vacuum_eV": {"r²SCAN+rVV10": [-4.43, -3.72], "HSE06+D3(BJ)": [-4.45, -3.54]}, "atoms_around_the_adatom_A": "In 0.00 0.00 0.00; P -2.01 -1.68 -1.43; P 2.01 -1.68 -1.43; In 0.00 2.63 -1.59; In 0.00 -3.03 -2.10; P 0.00 1.13 -3.70"}, "saddle of the hop in the easiest direction": {"energy_over_the_lowest_site_eV": 0.189, "nearest_neighbours_A": "1 P at 2.83, 1 In at 3.06", "height_over_the_clean_slab's_outermost_atom_A": 1.47, "most_displaced_atom_of_the_slab": "In, by 0.47 Å", "adatom's_Bader_charge_e": 0.39, "adatom's_Hirshfeld_moment_muB": 0.4, "cell's_moment_muB": 1.0, "highest_filled_and_lowest_empty_level_at_the_sampled_k_points_from_the_vacuum_eV": {"r²SCAN+rVV10": [-4.45, -3.72], "HSE06+D3(BJ)": [-4.48, -3.52]}, "adatom's_rough_share_of_the_motion_along_the_path": 0.9, "atoms_around_the_adatom_A": "In 0.00 0.00 0.00; P 0.71 -2.23 -1.60; In -1.32 2.13 -1.77; P 0.75 3.63 -1.43; In 0.72 -0.88 -3.83; P -1.34 0.58 -3.82"}, "saddle of the hop in another direction": {"energy_over_the_lowest_site_eV": 0.537, "nearest_neighbours_A": "1 P at 2.76, 1 In at 3.04", "height_over_the_clean_slab's_outermost_atom_A": 2.34, "most_displaced_atom_of_the_slab": "In, by 0.48 Å", "adatom's_Bader_charge_e": 0.44, "adatom's_Hirshfeld_moment_muB": 0.28, "cell's_moment_muB": 1.0, "highest_filled_and_lowest_empty_level_at_the_sampled_k_points_from_the_vacuum_eV": {"r²SCAN+rVV10": [-4.33, -3.55], "HSE06+D3(BJ)": [-4.37, -3.35]}, "adatom's_rough_share_of_the_motion_along_the_path": 0.97, "atoms_around_the_adatom_A": "In 0.00 0.00 0.00; P 0.99 0.75 -2.47; In -1.16 -0.76 -2.71; P -3.13 0.83 -2.33; In 3.15 -0.42 -3.00; In 0.99 2.14 -4.61"}, "other site 1": {"energy_over_the_lowest_site_eV": 0.064, "nearest_neighbours_A": "1 P at 2.81, 2 In at 3.17, 1 P at 3.56, 1 In at 3.59", "height_over_the_clean_slab's_outermost_atom_A": 0.99, "most_displaced_atom_of_the_slab": "In, by 0.28 Å", "adatom's_Bader_charge_e": 0.36, "adatom's_Hirshfeld_moment_muB": 0.29, "cell's_moment_muB": 1.0, "highest_filled_and_lowest_empty_level_at_the_sampled_k_points_from_the_vacuum_eV": {"r²SCAN+rVV10": [-4.7, -4.01]}, "atoms_around_the_adatom_A": "In 0.00 0.00 0.00; P 0.00 -2.57 -1.13; In -2.05 1.98 -1.39; In 2.05 1.98 -1.39; P 0.00 3.42 -1.00; In 0.00 -1.24 -3.37; P 2.07 0.25 -3.29; P -2.07 0.25 -3.29"}}, "clean_surface": {"band_edges_on_a_Γ_centred_2x2_mesh_from_the_vacuum_eV": {"r²SCAN+rVV10": [-5.41, -4.07], "HSE06+D3(BJ)": [-5.6, -3.91]}, "the_same_at_the_k_points_of_the_adatom's_runs,_which_can_miss_the_edges": {"r²SCAN+rVV10": [-5.66, -3.79], "HSE06+D3(BJ)": [-5.86, -3.61]}}, "free_atom": {"moment_muB": {"r²SCAN+rVV10": 1.0, "rev-vdW-DF2": 1.0, "PBEsol": 1.0, "HSE06+D3(BJ)": 1.0}}, "run_times": ["r²SCAN+rVV10 relaxation of a clean slab (60 atoms): 77 s on 16 vCPUs (AMD EPYC).", "search for sites and paths on the learned potential PET-MAD-S v1.6.0 (61 atoms): 85 s on 8 vCPUs (Intel Xeon).", "r²SCAN+rVV10 single points that steer the search in the DFT code, 17 runs (61 atoms): 35 to 168 s each on 16 vCPUs (AMD EPYC, AMD EPYC 9755, Intel Xeon, Intel Xeon 6975P-C, Intel Xeon Platinum 8488C).", "search for sites and paths on the learned potential PET-MAD-S v1.6.0, corrected to the DFT points so far, 9 runs (61 atoms): 207 to 639 s each on 8 vCPUs (AMD EPYC).", "r²SCAN+rVV10 points that settle a minimum, and its search for lower states, in the DFT code, 3 runs (61 atoms): 203 to 423 s each on 16 vCPUs (AMD EPYC, Intel Xeon 6975P-C).", "r²SCAN+rVV10 points that settle a saddle, and its search for lower states, in the DFT code, 8 runs (61 atoms): 149 to 745 s each on 16 vCPUs (AMD EPYC, Intel Xeon, Intel Xeon 6975P-C, Intel Xeon Platinum 8175M).", "r²SCAN+rVV10 single point of a clean slab, with the search for lower states, in the DFT code (60 atoms): 274 s on 16 vCPUs (Intel Xeon).", "r²SCAN+rVV10 states of a free atom in the DFT code (1 atoms): 169 s on 8 vCPUs (AMD EPYC).", "r²SCAN+rVV10 single point of a clean slab, for its band edges, in the DFT code (60 atoms): 9 s on one H200.", "r²SCAN+rVV10 single points for the adatom's vibrations in the DFT code, 3 runs (61 atoms): 277 to 354 s each on 16 vCPUs (Intel Xeon 6975P-C).", "rev-vdW-DF2 relaxation of a clean slab, 2 runs (60 atoms): 17 to 62 s each on 16 vCPUs (AMD EPYC).", "rev-vdW-DF2 single point of a clean slab, with the search for lower states, in the DFT code (60 atoms): 73 s on 16 vCPUs (AMD EPYC).", "rev-vdW-DF2 states of a free atom in the DFT code (1 atoms): 131 s on 8 vCPUs (AMD EPYC).", "rev-vdW-DF2 points that settle a minimum, and its search for lower states, in the DFT code, 2 runs (61 atoms): 119 to 172 s each on 16 vCPUs (AMD EPYC, Intel Xeon 6975P-C).", "rev-vdW-DF2 points that settle a saddle, and its search for lower states, in the DFT code, 3 runs (61 atoms): 263 to 404 s each on 16 vCPUs (Intel Xeon, Intel Xeon Platinum 8175M).", "PBEsol relaxation of a clean slab, 2 runs (60 atoms): 11 to 44 s each on 16 vCPUs (AMD EPYC).", "PBEsol single point of a clean slab, with the search for lower states, in the DFT code (60 atoms): 38 s on 16 vCPUs (AMD EPYC).", "PBEsol states of a free atom in the DFT code (1 atoms): 49 s on 8 vCPUs (AMD EPYC).", "PBEsol points that settle a minimum, and its search for lower states, in the DFT code, 2 runs (61 atoms): 121 to 168 s each on 16 vCPUs (AMD EPYC, AMD EPYC 9755).", "PBEsol points that settle a saddle, and its search for lower states, in the DFT code, 3 runs (61 atoms): 229 to 326 s each on 16 vCPUs (AMD EPYC 9755, Intel Xeon).", "HSE06+D3(BJ) single point of a clean slab, with the search for lower states, in the DFT code (60 atoms): 29 s on one H200.", "HSE06+D3(BJ) states of a free atom in the DFT code (1 atoms): 73 s on 8 vCPUs (AMD EPYC).", "HSE06+D3(BJ) single point of a clean slab, for its band edges, in the DFT code (60 atoms): 9 s on one H200.", "HSE06+D3(BJ) single points, with the search for lower states, in the DFT code (61 atoms): 79 s on one H100."]}